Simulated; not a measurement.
{"formula": "C17H16N2O", "space_group": "P1", "property": "relaxed structure and formation energy", "method": {"name": "r²SCAN+rVV10", "program": "dft", "known_error": "On molecular and organic crystals with hydrogen in our tests, none with a Hubbard U, it put 14 formation energies 0.1 eV per atom below their measured enthalpies, and made volumes 5% too small, on average. Its competing phases and elements may have used any of our builds. Put on one zero, their energies agreed within 0.13 meV per atom in nine of ten, but about one magnetic run in fifty ended in another state."}, "notes": ["The hull is built from a list of measured and predicted phases of these elements, in the same method. Most of those were relaxed by a learned potential and then loosely by DFT, which in a few left the potential's cell as it was.", "The formation energy leaves out zero-point energy, which matters with so much hydrogen, and in our tests those of compounds rich in N–H bonds lay 0.06 to 0.19 eV per atom below their measured enthalpies.", "The cohesive energy is relative to free atoms, and not to free molecules.", "An organic compound can lie far above the hull and still keep, since its bonds change only over high barriers.", "The groups are judged by their atoms' distances, and leave out bonds to metals.", "A label such as C1 counts that element's sites, in the structure's order.", "The formation energy is relative to graphite, H₂ molecules, O₂ molecules and N₂ molecules.", "Our list of phases has no other structure of this formula, so none was compared.", "In a crystal of molecules, the gap in r²SCAN+rVV10 was typically 35 to 45% narrower than by G₀W₀ in our tests."], "values": {"formation_energy_eV_per_atom": -0.049, "energy_above_hull_meV_per_atom": 194, "cohesive_energy_eV_per_atom": 5.07, "band_gap_eV": 4.06, "gap_is_direct": false, "least_direct_gap_eV": 4.25, "density_g_per_cm3": 1.41, "volume_Å3_per_atom": 8.67, "magnetic_order": "none", "covalent_groups_of_non_metals_per_formula_unit": {"C17H16N2O": 1}, "dimensions_of_bonding": 0, "is_polar": true, "nearest_neighbours_Å": {"H–O": 0.97, "H–N": 1.02, "C–H": 1.08, "C–N": 1.15, "C–C": 1.39}, "neighbours": {"C1, C3, C5, C12, C13, C14, C15, C16 and C17": "1 H at 1.08 to 1.09 Å and 2 C at 1.39 Å (C–C–C 119 to 121°)", "C2, C4 and C7": "3 C at 1.39 to 1.52 Å", "C6 and C8": "1 H at 1.10 Å, 1 N at 1.46 to 1.47 Å and 2 C at 1.47 to 1.55 Å", "C9": "1 H at 1.10 Å, 1 O at 1.42 Å and 2 C at 1.53 and 1.55 Å", "C10": "1 N at 1.15 Å and 1 C at 1.47 Å (N–C–C 178°)", "C11": "2 H at 1.09 and 1.10 Å (108° apart) and 2 C at 1.50 and 1.53 Å (C–C–C 103°)", "H1": "1 N at 1.02 Å, facing 1 O at 2.25 Å (N–H···O 134°)", "H2": "1 O at 0.97 Å, facing 1 N at 2.01 Å (O–H···N 122°)", "H3, H4, H5, H6, H7, H8, H9, H10, H11, H12, H13, H14, H15 and H16": "1 C at 1.08 to 1.10 Å", "O": "1 H at 0.97 Å and 1 C at 1.42 Å", "N1": "1 H at 1.02 Å and 2 C at 1.46 and 1.47 Å (C–N–C 114°)", "N2": "1 C at 1.15 Å"}, "lowest_mixture_of_other_formulas": [{"formula": "C", "share_of_atoms": 0.417}, {"formula": "CH4", "space_group": "I-43m", "share_of_atoms": 0.278, "formation_energy_eV_per_atom": -0.258, "structure_is_from": "the Materials Project"}, {"formula": "NH3·H2O", "space_group": "Pbca", "share_of_atoms": 0.194, "formation_energy_eV_per_atom": -0.675}, {"formula": "NH3", "space_group": "P2_13", "share_of_atoms": 0.111, "formation_energy_eV_per_atom": -0.365, "structure_is_from": "the Materials Project"}], "energy_above_that_mixture_meV_per_atom": 194}, "measured": ["Measured at 298 K: a = 5.067 Å, b = 5.730 Å, c = 11.888 Å, α = 83.23°, β = 79.53° and γ = 87.74° (Sakurai et al., Organic letters, 2004; COD 1507084). The relaxed volume is 7.3% smaller. In the measured cell, the relaxed fractional coordinates put every atom but H within 0.13 Å of its measured place, and every H within 0.32 Å. A measured place of H is often rough, above all where it was found with X-rays, which hardly see H and put it too near the atom that it is bonded to.", "Measured: volume 9.36 Å³/atom (293 K, diffraction)."], "structure": {"cell": {"a": 4.947, "b": 5.539, "c": 11.633, "alpha": 84.39, "beta": 79.86, "gamma": 88.45}, "sites": [["C", "1a", 0, 0, 0], ["C", "1a", 0.014, 0.0221, 0.4619], ["C", "1a", 0.0214, 0.2329, 0.8115], ["C", "1a", 0.1747, 0.1659, 0.0302], ["C", "1a", 0.1951, 0.4002, 0.8426], ["C", "1a", 0.2326, 0.0613, 0.3528], ["C", "1a", 0.2721, 0.3654, 0.9522], ["C", "1a", 0.2968, 0.1649, 0.1404], ["C", "1a", 0.3843, 0.4322, 0.1368], ["C", "1a", 0.4402, 0.8651, 0.3462], ["C", "1a", 0.4586, 0.5141, 0.0057], ["C", "1a", 0.5822, 0.9619, 0.6515], ["C", "1a", 0.6039, 0.176, 0.5772], ["C", "1a", 0.7787, 0.7801, 0.6316], ["C", "1a", 0.8195, 0.2067, 0.4832], ["C", "1a", 0.9241, 0.0352, 0.8896], ["C", "1a", 0.9943, 0.8097, 0.5369], ["H", "1a", 0.0089, 0.9382, 0.2402], ["H", "1a", 0.0237, 0.4539, 0.2325], ["H", "1a", 0.1456, 0.6657, 0.5211], ["H", "1a", 0.2672, 0.5558, 0.7818], ["H", "1a", 0.3444, 0.2282, 0.3571], ["H", "1a", 0.4294, 0.7095, 0.9886], ["H", "1a", 0.483, 0.0489, 0.1319], ["H", "1a", 0.4139, 0.9406, 0.7251], ["H", "1a", 0.4529, 0.3201, 0.5929], ["H", "1a", 0.5557, 0.4521, 0.1831], ["H", "1a", 0.6745, 0.4706, 0.9734], ["H", "1a", 0.7642, 0.6138, 0.6898], ["H", "1a", 0.7895, 0.9073, 0.8639], ["H", "1a", 0.8331, 0.3734, 0.4254], ["H", "1a", 0.9294, 0.8424, 0.0596], ["H", "1a", 0.9616, 0.2543, 0.7257], ["O", "1a", 0.1551, 0.5703, 0.1876], ["N", "1a", 0.1041, 0.0948, 0.2479], ["N", "1a", 0.6032, 0.7118, 0.337]], "relaxed_in": "r²SCAN+rVV10", "before_relaxation": {"source": "a measured one from the Crystallography Open Database", "space_group": "P1", "cell": {"a": 5.067, "b": 5.73, "c": 11.888, "alpha": 83.23, "beta": 79.53, "gamma": 87.74}, "sites": [["C", "1a", 0, 0, 0], ["C", "1a", 0.0051, 0.0075, 0.4549], ["C", "1a", 0.0214, 0.23, 0.8153], ["C", "1a", 0.1683, 0.1587, 0.0294], ["C", "1a", 0.1878, 0.3888, 0.8446], ["C", "1a", 0.2192, 0.0438, 0.3473], ["C", "1a", 0.2623, 0.3539, 0.9523], ["C", "1a", 0.2846, 0.1558, 0.1383], ["C", "1a", 0.3652, 0.416, 0.1337], ["C", "1a", 0.4221, 0.8486, 0.3417], ["C", "1a", 0.4417, 0.496, 0.005], ["C", "1a", 0.5896, 0.9564, 0.6449], ["C", "1a", 0.611, 0.1616, 0.5703], ["C", "1a", 0.7764, 0.7785, 0.6246], ["C", "1a", 0.8169, 0.1881, 0.4764], ["C", "1a", 0.928, 0.0372, 0.8916], ["C", "1a", 0.9831, 0.8028, 0.53], ["H", "1a", 0.015, 0.9573, 0.2361], ["H", "1a", 0.04, 0.4533, 0.2241], ["H", "1a", 0.1074, 0.6808, 0.517], ["H", "1a", 0.2495, 0.5179, 0.7929], ["H", "1a", 0.3135, 0.1877, 0.3517], ["H", "1a", 0.4073, 0.6631, 0.9885], ["H", "1a", 0.4453, 0.0539, 0.1337], ["H", "1a", 0.4507, 0.9388, 0.708], ["H", "1a", 0.4857, 0.2829, 0.5835], ["H", "1a", 0.5167, 0.4286, 0.1734], ["H", "1a", 0.6295, 0.4617, 0.9769], ["H", "1a", 0.7641, 0.6404, 0.6748], ["H", "1a", 0.8163, 0.9317, 0.8703], ["H", "1a", 0.83, 0.3275, 0.4272], ["H", "1a", 0.9365, 0.8712, 0.0516], ["H", "1a", 0.9713, 0.2528, 0.7432], ["O", "1a", 0.1395, 0.551, 0.1815], ["N", "1a", 0.0957, 0.0828, 0.2437], ["N", "1a", 0.579, 0.7, 0.3336]]}}, "notes_on_the_results": {"notes": ["DFT reaches this structure both by itself and after a learned potential has taken the relaxation's first steps. No distortion of lower symmetry was looked for, except any that an order of spins or orbitals brings, so the crystal may be unstable against one.", "Its volume ends 7% smaller than in the measured structure from which it began. The calculation leaves out thermal and zero-point expansion.", "The strongest bonds, judged by their lengths, form separate C₁₇H₁₆ON₂ groups, and the shortest contact between those is H–H at 2.23 Å. Between atoms other than H it is O–N at 3.05 Å.", "No moments survive from a start with parallel spins.", "The band gap is indirect, from the zone-boundary point k = (0.5, 0.5, 0) to Γ. The least direct gap lies at the zone-boundary point k = (0.5, 0.5, 0). Here k is in the reciprocal axes of the conventional cell."]}, "run_times": {"relaxation_and_ground_state": ["The learned potential PET-MAD, first guess at the structure, which DFT may not use (36 atoms): 30 s on 4 vCPUs (AMD EPYC).", "r²SCAN+rVV10 single point, 2 runs (36 atoms, 32 k-points, spin-polarised): 9 to 10 s each on 16 vCPUs (AMD EPYC).", "r²SCAN+rVV10 relaxation, 4 runs (36 atoms): from 12 s (24 k-points, 6 steps) to 26 s (32 k-points, 14 steps) on 16 vCPUs (AMD EPYC), summing to 78 s.", "r²SCAN+rVV10 single point with band energies, 3 runs (36 atoms, 32 k-points): from 11 s (bands at 15 k-points) to 22 s (bands at 133 k-points) on 16 vCPUs (AMD EPYC), summing to 45 s.", "Together these used 40 vCPU-minutes."]}}